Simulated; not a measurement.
{"formula": "Ag2CuMgF6", "space_group": "P2_1/c", "property": "magnetic ground state among collinear orders", "method": {"name": "r²SCAN+U (U = 3 eV on Cu)", "program": "dft", "known_error": "It can choose the wrong order, or give one to a crystal that really has none, and on three antiferromagnets of divalent Cu in our tests, r²SCAN with a U made the strongest coupling 1.3 to 1.9 times the measured one. Its competing phases and elements may have used any of our builds. Put on one zero, their energies agreed within 0.13 meV per atom in nine of ten, but about one magnetic run in fifty ended in another state."}, "notes": ["The moments are spins alone, and a site's is that within a sphere whose radius is about 0.4 of its atom's shortest bond.", "A label such as F1 counts that element's sites, in the structure's order.", "In our tests on five chlorides and bromides, the gap in r²SCAN with a U was up to 1.5 eV too narrow. We have tested no fluoride, whose gap may be several eV too narrow.", "Where Cu is beyond divalent, the gap and the moments can be false: r²SCAN with a U gave both to LaCuO₃, whose films are paramagnetic metals (Wang et al., arXiv:2504.07369, 2025)."], "caution": "Some of these results are doubtful; see the notes after them.", "values": {"magnetic_order": "antiferromagnetic", "kind_of_order_is_decided_in_this_method": false, "net_moment_μB_per_formula_unit": 0.0, "site_moments_μB": {"Cu": [0.82, -0.82], "F1": [0.04, -0.04]}, "list_of_orders": [{"order": "the ground state's order (spins opposed in all of the Cu–Cu pairs at 5.49 Å and all at 5.53 Å)", "energy_meV_per_magnetic_atom": -0.3}, {"order": "spins opposed in half of the Cu–Cu pairs at 5.49 Å, half at 5.53 Å and all at 5.63 Å", "energy_meV_per_magnetic_atom": -0.2}, {"order": "spins opposed in half of the Cu–Cu pairs at 5.49 Å, half at 5.53 Å and none at 5.63 Å", "energy_meV_per_magnetic_atom": -0.2}, {"order": "spins opposed in all of the Cu–Cu pairs at 5.49 Å and none at 5.53 Å", "energy_meV_per_magnetic_atom": -0.2}, {"order": "parallel spins", "energy_meV_per_magnetic_atom": 0}]}, "structure": {"cell": {"a": 5.632, "b": 5.654, "c": 9.422, "beta": 126.17}, "sites": [["Ag", "4e", 0.2567, 0.0277, 0.7504], ["Cu", "2a", 0, 0, 0], ["Mg", "2d", 0.5, 0, 0.5], ["F", "4e", 0.1713, 0.011, 0.2435], ["F", "4e", 0.2636, 0.7113, 0.0385], ["F", "4e", 0.3274, 0.2242, 0.0369]], "relaxed_in": "r²SCAN+U (U = 3 eV on Cu)", "starting_structure": "a calculated one from the Alexandria database"}, "ground_state": {"method": "r²SCAN+U", "program": "dft", "energy_above_hull_meV_per_atom": 12}, "notes_on_the_results": {"notes": ["By their coarse meshes of k-points, the list's energies can be several meV off.", "The lowest orders that were compared lie within 1 meV per magnetic atom of each other, so in this method the crystal would order only below about 10 K, if at all, unless other pairs of spins couple more strongly.", "The magnetic order is undecided, since the lowest states are too close to rank with confidence. One of them has a net moment of 1.0 μB per formula unit, and the values are for another. Spins are opposed in all of the Cu–Cu pairs at 5.49 Å and in all at 5.53 Å. The spins form alternating (001) layers, 3.8 Å apart.", "This is the lowest state found from nine collinear starts. The list's distances and energies, per Cu, are from rougher runs with fewer k-points, on the structure relaxed from parallel spins. With the full k-points, and relaxed only where that promised a gain, this state lies 0.3 meV per Cu below parallel spins. Relaxing this order promised next to no gain, so its structure is the one to which the parallel start relaxed. The gap depends on the order: in r²SCAN+U and on the same k-points, another state, with a net moment of 1.0 μB per formula unit, has a gap that is 0.10 eV narrower. The list leaves out further states, from −0.1 up.", "The electrons with a U may settle in several states, and this is the lowest that a search found in this cell."]}}